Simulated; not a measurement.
{"formula": "Sc2AlF9", "space_group": "P-3m1", "property": "surface energy and band edges", "of": {"face": "(0 1 -1 1)", "termination": "half a plane of F, with F at 0.13 Å and Sc2AlF6 at 1.94 Å beneath it as cut"}, "method": {"name": "r²SCAN on a slab, with HSE06 for the band edges that are marked so", "program": "dft", "known_error": "In our tests on ten faces, ionisation energies were on average 0.4 eV off in HSE06 and 0.8 in r²SCAN, and up to 1.1 and 1.7 too low (MgO), and seven faces' affinities 0.3 and 0.4 eV off on average, and up to 0.9 and 1.2; the surface energy is untested."}, "notes": ["The band edges are the crystal's own, and leave out the face's states in the gap.", "The cut leaves half of one plane on each side, and a face that ends in a whole plane can have very different values.", "The cut breaks 6.6 Sc–F (2.00 to 2.02 Å) bonds per nm², for the two new faces together.", "The slab is bare and stoichiometric. A learned potential (PET-OMat) chose its cut and starting positions, from which r²SCAN relaxed it, with its middle held. A reconstruction may have been missed.", "The remaining notes are on the crystal's structure and ground state.", "The gap of a halide in r²SCAN is typically 25 to 35% too narrow, by our tests."], "caution": "Some of these results are doubtful; see the notes after them.", "structure": {"cell": {"a": 5.486, "c": 6.748}, "sites": [["Sc", "2d", "1/3", "2/3", 0.3188], ["Al", "1a", 0, 0, 0], ["F", "3f", 0.5, 0, 0.5], ["F", "6i", 0.1561, 0.8439, 0.1531]], "relaxed_in": "r²SCAN", "starting_structure": "a calculated one, made by putting other elements into a structure from the Materials Project or the Crystallography Open Database and relaxing it with the learned potential PET-OMat", "slab": {"atoms": 120, "thickness_A": 19.4, "surface_cell": {"a": 8.7, "b": 10.97, "gamma": 71.6}}}, "values": {"surface_energy_J_per_m2": 0.83, "ionisation_energy_eV": 11.03, "electron_affinity_eV": 3.9, "ionisation_energy_hse06_eV": 12.18, "electron_affinity_hse06_eV": 3.2, "gap_at_face_eV": 4.96, "filled_surface_states_above_valence_top_eV": 1.96, "empty_surface_states_below_conduction_bottom_eV": 0.22, "tensile_surface_stress_averaged_over_directions_N_per_m": 0.7, "outer_atoms_move_out_from_slab_middle_A": {"F": 0.02}}, "ground_state": {"method": "r²SCAN", "program": "dft", "energy_above_hull_meV_per_atom": 6, "magnetic_order": "none"}, "notes_on_the_results": {"notes": ["The gap is wider than any in our tests, so the band edges may be off by more than in those.", "The surface stress isn't converged with thickness: a thinner slab gives 1.0 N/m."]}, "run_times": {"this_property": ["The learned potential PET-OMat, first guess at the structure, which DFT may not use (12 atoms): 9 s on 4 vCPUs (AMD EPYC).", "The learned potential PET-OMat, screening and relaxations of candidate slabs, 3 runs (at most 128 atoms): from 2.1 min (1 face) to 17 min (12 faces) on 16 vCPUs (AMD EPYC), summing to 21 min.", "r²SCAN relaxation in a fixed cell, 5 runs (cell with vacuum): from 23 s (36 atoms, 9 k-points, 5 steps) to 59 s (120 atoms, 4 k-points, 7 steps) on 16 vCPUs (AMD EPYC), summing to 3.4 min.", "r²SCAN single point, 7 runs (cell with vacuum): from 17 s (36 atoms, 12 k-points) to 42 s (120 atoms, 6 k-points) on 16 vCPUs (AMD EPYC), summing to 2.9 min.", "r²SCAN single point, 4 runs: from 10 s (24 atoms, 42 k-points) to 27 s (36 atoms, 6 k-points, cell with vacuum) on 4 vCPUs (AMD EPYC), summing to 63 s.", "r²SCAN single point with band energies, 2 runs (cell with vacuum): 46 s (60 atoms, 12 k-points, bands at 29 k-points) and 71 s (120 atoms, 6 k-points, bands at 17 k-points) on 16 vCPUs (AMD EPYC).", "r²SCAN single point with band energies (12 atoms, 36 k-points, bands at 1 k-point): 6 s on 4 vCPUs (AMD EPYC).", "HSE06 single point with band energies (12 atoms, 36 k-points, bands at 1 k-point): 8 s on 16 vCPUs (AMD EPYC).", "HSE06 single point, 2 runs (cell with vacuum): 46 s (36 atoms, 6 k-points) and 1.9 min (72 atoms, 4 k-points) on 16 vCPUs (AMD EPYC).", "Together these used 8.6 vCPU-hours.", "These runs were for 3 cuts of its faces together."]}}